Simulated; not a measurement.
{"material": "amorphous Sr₀.₈Ti₀.₂O₁.₂ on GaN", "family": "amorphous insulators on GaN and silicon carbide", "design": {"channel": "GaN", "host": "Sr", "guest": "Ti", "share": 0.2, "nitrogen": 0}, "what": "one periodic stack of amorphous Sr₀.₈Ti₀.₂O₁.₂ and GaN(0001), with two interfaces", "formula": "Ga120Sr40Ti10H18N120O69", "method": "Quenched from the melt with the learned potential PET-MAD, and partly relaxed in r²SCAN with the channel's inner planes held. The barriers use this stack's line-up, HSE06 edges for the channel, and dielectric-dependent PBE0 edges for the vibrating glass. The channel is two mirrored halves, whose backs are capped with hydrogen and face each other across a gap.", "check_against_measurements": {"summary": "Barriers for holes were compared with 18 photoemission values from three groups, mostly of simple oxides on GaN. A change of insulator within one group's values was 0.63 eV off, against 1.03 eV for predicting no change, but among the metal oxides alone it was hardly better than predicting no change. Barriers for electrons failed the same check (1.6 eV off, no better than no change), and oxynitrides, the interface's own dipole and the other properties are unchecked.", "properties": {"barrier for holes": {"bar": "missed, with an error in a change of 0.63 eV, where 0.5 was allowed and predicting no change gives 1.03", "least_change_taken_as_resolved": "0.65 eV"}}, "failed": {"barrier for electrons": "an error in a change of 1.63 eV, against a bar of 0.50 and 1.60 for predicting no change"}}, "known_limit": "Against 12 measured cases on GaN and SiC, ten of this method's conduction edges were within about 0.8 eV, as often high as low. MgO's was about 3 eV too low, and that of an oxide of Al and Ti 1.5 eV too high. So a change in the barrier for electrons between insulators was no better than predicting none.", "caveats": ["By our own rule, a cell is partly crystallised if its cations' strongest Bragg peak is over half a perfect crystal's. Glassy ones have 0.15 to 0.4 of it, and some lie between.", "The hybrid's gaps of these glasses can miss those of real films by about 2 eV either way. Silica's is 9.9 eV against a measured 8.9 (Afanas'ev and Stesmans, 2000), and MgO's barriers on GaN are 2.3 eV for holes and 0.1 for electrons, against a measured 1.2 and 2.8 (Supardan and colleagues, 2019)."], "quench_ps": 13.8, "partly_crystallised": false, "strongest_bragg_peak_of_the_cations": 0.206, "barriers_ev": {"electrons": 1.375, "holes": 0.503}, "r2scan_gap_at_one_k_point_ev": 2.124, "largest_force_left_ev_angstrom": 0.323, "structure_from_learned_potential": {"lattice_angstrom": [[9.567, 5.524, 0.0], [-9.567, 5.524, 0.0], [0.0, 0.0, 52.053]], "sites_fractional": [["Ga", 0.9728, 0.4792, 0.5389], ["Ga", 0.1647, 0.833, 0.5424], ["Ga", 0.9936, 0.0046, 0.54], ["Ga", 0.1645, 0.3279, 0.5409], ["Ga", 0.3243, 0.6693, 0.539], ["Ga", 0.3433, 0.1677, 0.543], ["Ga", 0.5028, 0.5044, 0.5414], ["Ga", 0.6612, 0.8375, 0.5305], ["Ga", 0.5133, 0.0001, 0.5387], ["Ga", 0.683, 0.3384, 0.5359], ["Ga", 0.8361, 0.6712, 0.538], ["Ga", 0.8043, 0.15, 0.5373], ["N", 0.1483, 0.6566, 0.5285], ["N", 0.3376, 0.9955, 0.5295], ["N", 0.1718, 0.1648, 0.5283], ["N", 0.3311, 0.5004, 0.5284], ["N", 0.4916, 0.829, 0.5242], ["N", 0.5076, 0.3381, 0.5286], ["N", 0.6674, 0.671, 0.5267], ["N", 0.8302, 0.0008, 0.5242], ["N", 0.6573, 0.1678, 0.5228], ["N", 0.8329, 0.5104, 0.5236], ["N", 0.002, 0.8406, 0.5276], ["N", 0.9899, 0.3197, 0.5281], ["Ga", 0.1632, 0.6657, 0.4902], ["Ga", 0.3336, 0.9997, 0.4907], ["Ga", 0.1682, 0.1666, 0.4904], ["Ga", 0.3331, 0.4999, 0.4903], ["Ga", 0.4968, 0.833, 0.4873], ["Ga", 0.5001, 0.3333, 0.4902], ["Ga", 0.6666, 0.6646, 0.4885], ["Ga", 0.8357, 0.002, 0.4874], ["Ga", 0.6656, 0.1666, 0.4869], ["Ga", 0.8339, 0.5014, 0.4874], ["Ga", 0.0012, 0.8348, 0.4899], ["Ga", 0.9998, 0.3319, 0.4898], ["N", 0.0, 0.5, 0.4768], ["N", 0.1667, 0.8333, 0.4768], ["N", 0.0, 0.0, 0.4768], ["N", 0.1667, 0.3333, 0.4768], ["N", 0.3333, 0.6667, 0.4768], ["N", 0.3333, 0.1667, 0.4768], ["N", 0.5, 0.5, 0.4768], ["N", 0.6667, 0.8333, 0.4768], ["N", 0.5, 0.0, 0.4768], ["N", 0.6667, 0.3333, 0.4768], ["N", 0.8333, 0.6667, 0.4768], ["N", 0.8333, 0.1667, 0.4768], ["Ga", 0.0, 0.5, 0.4392], ["Ga", 0.1667, 0.8333, 0.4392], ["Ga", 0.0, 0.0, 0.4392], ["Ga", 0.1667, 0.3333, 0.4392], ["Ga", 0.3333, 0.6667, 0.4392], ["Ga", 0.3333, 0.1667, 0.4392], ["Ga", 0.5, 0.5, 0.4392], ["Ga", 0.6667, 0.8333, 0.4392], ["Ga", 0.5, 0.0, 0.4392], ["Ga", 0.6667, 0.3333, 0.4392], ["Ga", 0.8333, 0.6667, 0.4392], ["Ga", 0.8333, 0.1667, 0.4392], ["N", 0.1667, 0.6667, 0.4269], ["N", 0.3333, 1.0, 0.4269], ["N", 0.1667, 0.1667, 0.4269], ["N", 0.3333, 0.5, 0.4269], ["N", 0.5, 0.8333, 0.4269], ["N", 0.5, 0.3333, 0.4269], ["N", 0.6667, 0.6667, 0.4269], ["N", 0.8333, 1.0, 0.4269], ["N", 0.6667, 0.1667, 0.4269], ["N", 0.8333, 0.5, 0.4269], ["N", 0.0, 0.8333, 0.4269], ["N", 1.0, 0.3333, 0.4269], ["Ga", 0.1667, 0.6667, 0.3893], ["Ga", 0.3333, 1.0, 0.3893], ["Ga", 0.1667, 0.1667, 0.3893], ["Ga", 0.3333, 0.5, 0.3893], ["Ga", 0.5, 0.8333, 0.3893], ["Ga", 0.5, 0.3333, 0.3893], ["Ga", 0.6667, 0.6667, 0.3893], ["Ga", 0.8333, 1.0, 0.3893], ["Ga", 0.6667, 0.1667, 0.3893], ["Ga", 0.8333, 0.5, 0.3893], ["Ga", 0.0, 0.8333, 0.3893], ["Ga", 1.0, 0.3333, 0.3893], ["N", 0.0, 0.5, 0.377], ["N", 0.1667, 0.8333, 0.377], ["N", 0.0, 0.0, 0.377], ["N", 0.1667, 0.3333, 0.377], ["N", 0.3333, 0.6667, 0.377], ["N", 0.3333, 0.1667, 0.377], ["N", 0.5, 0.5, 0.377], ["N", 0.6667, 0.8333, 0.377], ["N", 0.5, 0.0, 0.377], ["N", 0.6667, 0.3333, 0.377], ["N", 0.8333, 0.6667, 0.377], ["N", 0.8333, 0.1667, 0.377], ["Ga", 0.0, 0.5, 0.3394], ["Ga", 0.1667, 0.8333, 0.3394], ["Ga", 0.0, 0.0, 0.3394], ["Ga", 0.1667, 0.3333, 0.3394], ["Ga", 0.3333, 0.6667, 0.3394], ["Ga", 0.3333, 0.1667, 0.3394], ["Ga", 0.5, 0.5, 0.3394], ["Ga", 0.6667, 0.8333, 0.3394], ["Ga", 0.5, 0.0, 0.3394], ["Ga", 0.6667, 0.3333, 0.3394], ["Ga", 0.8333, 0.6667, 0.3394], ["Ga", 0.8333, 0.1667, 0.3394], ["N", 0.1667, 0.6667, 0.3271], ["N", 0.3333, 1.0, 0.3271], ["N", 0.1667, 0.1667, 0.3271], ["N", 0.3333, 0.5, 0.3271], ["N", 0.5, 0.8333, 0.3271], ["N", 0.5, 0.3333, 0.3271], ["N", 0.6667, 0.6667, 0.3271], ["N", 0.8333, 1.0, 0.3271], ["N", 0.6667, 0.1667, 0.3271], ["N", 0.8333, 0.5, 0.3271], ["N", 0.0, 0.8333, 0.3271], ["N", 1.0, 0.3333, 0.3271], ["H", 0.3333, 1.0, 0.3075], ["H", 0.1667, 0.1667, 0.3075], ["H", 0.3333, 0.5, 0.3075], ["H", 0.5, 0.8333, 0.3075], ["H", 0.6667, 0.6667, 0.3075], ["H", 0.6667, 0.1667, 0.3075], ["H", 0.8333, 0.5, 0.3075], ["H", 0.0, 0.8333, 0.3075], ["H", 1.0, 0.3333, 0.3075], ["Ga", 0.0084, 0.4946, 0.997], ["Ga", 0.1631, 0.831, 0.9988], ["Ga", 0.0081, 0.0113, 0.9986], ["Ga", 0.1639, 0.3331, 0.0071], ["Ga", 0.336, 0.6743, 0.9989], ["Ga", 0.34, 0.1707, 0.9972], ["Ga", 0.4911, 0.4895, 0.9997], ["Ga", 0.6666, 0.8359, 0.9995], ["Ga", 0.4999, 0.0019, 0.01], ["Ga", 0.6709, 0.341, 0.0002], ["Ga", 0.8299, 0.6717, 0.9997], ["Ga", 0.8258, 0.1606, 0.9971], ["N", 0.1657, 0.6667, 0.0115], ["N", 0.329, 0.9991, 0.0117], ["N", 0.1783, 0.1724, 0.013], ["N", 0.3311, 0.5043, 0.0124], ["N", 0.5013, 0.8351, 0.0143], ["N", 0.5015, 0.3309, 0.013], ["N", 0.658, 0.662, 0.0117], ["N", 0.8358, 0.0016, 0.0118], ["N", 0.6673, 0.1722, 0.0129], ["N", 0.8427, 0.5062, 0.0106], ["N", 0.0012, 0.8393, 0.0117], ["N", 0.9919, 0.3246, 0.0129], ["Ga", 0.1662, 0.6663, 0.049], ["Ga", 0.3292, 0.9998, 0.0504], ["Ga", 0.168, 0.1653, 0.0505], ["Ga", 0.3351, 0.5024, 0.0504], ["Ga", 0.5004, 0.8306, 0.0513], ["Ga", 0.4999, 0.3326, 0.0498], ["Ga", 0.6657, 0.666, 0.0493], ["Ga", 0.834, 0.0006, 0.049], ["Ga", 0.6704, 0.1706, 0.0508], ["Ga", 0.8358, 0.5019, 0.0489], ["Ga", 0.9999, 0.8342, 0.0492], ["Ga", 0.9969, 0.3324, 0.0503], ["N", 0.0, 0.5, 0.0622], ["N", 0.1667, 0.8333, 0.0622], ["N", 0.0, 0.0, 0.0622], ["N", 0.1667, 0.3333, 0.0622], ["N", 0.3333, 0.6667, 0.0622], ["N", 0.3333, 0.1667, 0.0622], ["N", 0.5, 0.5, 0.0622], ["N", 0.6667, 0.8333, 0.0622], ["N", 0.5, 0.0, 0.0622], ["N", 0.6667, 0.3333, 0.0622], ["N", 0.8333, 0.6667, 0.0622], ["N", 0.8333, 0.1667, 0.0622], ["Ga", 0.0, 0.5, 0.0998], ["Ga", 0.1667, 0.8333, 0.0998], ["Ga", 0.0, 0.0, 0.0998], ["Ga", 0.1667, 0.3333, 0.0998], ["Ga", 0.3333, 0.6667, 0.0998], ["Ga", 0.3333, 0.1667, 0.0998], ["Ga", 0.5, 0.5, 0.0998], ["Ga", 0.6667, 0.8333, 0.0998], ["Ga", 0.5, 0.0, 0.0998], ["Ga", 0.6667, 0.3333, 0.0998], ["Ga", 0.8333, 0.6667, 0.0998], ["Ga", 0.8333, 0.1667, 0.0998], ["N", 0.1667, 0.6667, 0.1121], ["N", 0.3333, 1.0, 0.1121], ["N", 0.1667, 0.1667, 0.1121], ["N", 0.3333, 0.5, 0.1121], ["N", 0.5, 0.8333, 0.1121], ["N", 0.5, 0.3333, 0.1121], ["N", 0.6667, 0.6667, 0.1121], ["N", 0.8333, 1.0, 0.1121], ["N", 0.6667, 0.1667, 0.1121], ["N", 0.8333, 0.5, 0.1121], ["N", 0.0, 0.8333, 0.1121], ["N", 1.0, 0.3333, 0.1121], ["Ga", 0.1667, 0.6667, 0.1497], ["Ga", 0.3333, 1.0, 0.1497], ["Ga", 0.1667, 0.1667, 0.1497], ["Ga", 0.3333, 0.5, 0.1497], ["Ga", 0.5, 0.8333, 0.1497], ["Ga", 0.5, 0.3333, 0.1497], ["Ga", 0.6667, 0.6667, 0.1497], ["Ga", 0.8333, 1.0, 0.1497], ["Ga", 0.6667, 0.1667, 0.1497], ["Ga", 0.8333, 0.5, 0.1497], ["Ga", 0.0, 0.8333, 0.1497], ["Ga", 1.0, 0.3333, 0.1497], ["N", 0.0, 0.5, 0.162], ["N", 0.1667, 0.8333, 0.162], ["N", 0.0, 0.0, 0.162], ["N", 0.1667, 0.3333, 0.162], ["N", 0.3333, 0.6667, 0.162], ["N", 0.3333, 0.1667, 0.162], ["N", 0.5, 0.5, 0.162], ["N", 0.6667, 0.8333, 0.162], ["N", 0.5, 0.0, 0.162], ["N", 0.6667, 0.3333, 0.162], ["N", 0.8333, 0.6667, 0.162], ["N", 0.8333, 0.1667, 0.162], ["Ga", 0.0, 0.5, 0.1996], ["Ga", 0.1667, 0.8333, 0.1996], ["Ga", 0.0, 0.0, 0.1996], ["Ga", 0.1667, 0.3333, 0.1996], ["Ga", 0.3333, 0.6667, 0.1996], ["Ga", 0.3333, 0.1667, 0.1996], ["Ga", 0.5, 0.5, 0.1996], ["Ga", 0.6667, 0.8333, 0.1996], ["Ga", 0.5, 0.0, 0.1996], ["Ga", 0.6667, 0.3333, 0.1996], ["Ga", 0.8333, 0.6667, 0.1996], ["Ga", 0.8333, 0.1667, 0.1996], ["N", 0.1667, 0.6667, 0.2119], ["N", 0.3333, 1.0, 0.2119], ["N", 0.1667, 0.1667, 0.2119], ["N", 0.3333, 0.5, 0.2119], ["N", 0.5, 0.8333, 0.2119], ["N", 0.5, 0.3333, 0.2119], ["N", 0.6667, 0.6667, 0.2119], ["N", 0.8333, 1.0, 0.2119], ["N", 0.6667, 0.1667, 0.2119], ["N", 0.8333, 0.5, 0.2119], ["N", 0.0, 0.8333, 0.2119], ["N", 1.0, 0.3333, 0.2119], ["H", 0.3333, 1.0, 0.2315], ["H", 0.1667, 0.1667, 0.2315], ["H", 0.3333, 0.5, 0.2315], ["H", 0.5, 0.8333, 0.2315], ["H", 0.6667, 0.6667, 0.2315], ["H", 0.6667, 0.1667, 0.2315], ["H", 0.8333, 0.5, 0.2315], ["H", 0.0, 0.8333, 0.2315], ["H", 1.0, 0.3333, 0.2315], ["O", 0.9876, 0.5965, 0.615], ["Ti", 0.4275, 0.8973, 0.6812], ["O", 0.9888, 0.6888, 0.6835], ["Sr", 0.3362, 0.5391, 0.5936], ["O", 0.2681, 0.2438, 0.9012], ["O", 0.6326, 0.0361, 0.8056], ["Sr", 0.6167, 0.7234, 0.7138], ["Sr", 0.8446, 0.3443, 0.9352], ["O", 0.2148, 0.4944, 0.6353], ["Sr", 0.143, 0.089, 0.5994], ["Sr", 0.7286, 0.797, 0.5902], ["O", 0.3667, 0.7152, 0.9654], ["Sr", 0.8485, 0.9879, 0.9408], ["Sr", 0.0902, 0.8914, 0.7081], ["O", 0.4406, 0.4303, 0.9663], ["O", 0.602, 0.925, 0.7374], ["O", 0.3441, 0.9507, 0.7055], ["Sr", 0.5269, 0.6453, 0.9428], ["Sr", 0.6232, 0.2536, 0.8758], ["Sr", 0.6389, 0.5633, 0.8313], ["O", 0.6588, 0.3195, 0.6961], ["O", 0.4233, 0.4682, 0.8065], ["Ti", 0.9796, 0.7664, 0.946], ["Sr", 0.7821, 0.6512, 0.8993], ["O", 0.0549, 0.5279, 0.8385], ["Sr", 0.644, 0.8621, 0.7772], ["O", 0.8253, 0.7202, 0.9655], ["O", 0.3792, 0.7175, 0.6919], ["O", 0.1445, 0.8494, 0.5779], ["Ti", 0.3963, 0.4161, 0.8917], ["O", 0.9006, 0.9355, 0.7789], ["Sr", 0.2992, 0.595, 0.8198], ["O", 0.3063, 0.7651, 0.7854], ["Sr", 0.4829, 0.4416, 0.7641], ["O", 0.4066, 0.5633, 0.7381], ["O", 0.8763, 0.6811, 0.8559], ["O", 0.3521, 0.8598, 0.6489], ["O", 0.0751, 0.2431, 0.7398], ["O", 0.8254, 0.2704, 0.7402], ["O", 0.0042, 0.3711, 0.6751], ["O", 0.9422, 0.8339, 0.6171], ["O", 0.6064, 0.6028, 0.6735], ["O", 0.7774, 0.1492, 0.9636], ["O", 0.432, 0.8206, 0.8421], ["Sr", 0.8263, 0.0746, 0.7125], ["Sr", 0.1664, 0.3007, 0.9412], ["Sr", 0.3372, 0.7472, 0.7392], ["O", 0.2484, 0.3199, 0.671], ["Ti", 0.524, 0.3257, 0.9448], ["O", 0.504, 0.3871, 0.8664], ["Sr", 0.0589, 0.627, 0.7849], ["O", 0.3281, 0.486, 0.8638], ["Sr", 0.2755, 0.2682, 0.8361], ["O", 0.3756, 0.1621, 0.9622], ["O", 0.8701, 0.4388, 0.8833], ["O", 0.8769, 0.8996, 0.6999], ["O", 0.0511, 0.0781, 0.966], ["O", 0.9903, 0.8787, 0.9198], ["O", 0.1518, 0.8312, 0.9627], ["O", 0.0103, 0.1913, 0.6301], ["Sr", 0.1552, 0.1024, 0.7682], ["Sr", 0.6096, 0.3735, 0.5927], ["O", 0.0481, 0.4559, 0.9647], ["O", 0.6915, 0.076, 0.86], ["Sr", 0.5016, 0.3568, 0.67], ["O", 0.3162, 0.5189, 0.9137], ["O", 0.5492, 0.2099, 0.9223], ["O", 0.019, 0.1839, 0.8467], ["O", 0.5475, 0.4608, 0.918], ["Sr", 0.5223, 0.9721, 0.9491], ["Ti", 0.8742, 0.7663, 0.7684], ["Sr", 0.862, 0.0289, 0.8804], ["O", 0.1533, 0.3228, 0.5759], ["Sr", 0.2266, 0.4417, 0.7089], ["O", 0.8341, 0.6516, 0.5736], ["O", 0.9452, 0.612, 0.9298], ["O", 0.3609, 0.8688, 0.9142], ["Sr", 0.1921, 0.6502, 0.9356], ["O", 0.6745, 0.3745, 0.965], ["O", 0.3734, 0.1783, 0.5777], ["Sr", 0.445, 0.7511, 0.8863], ["O", 0.5332, 0.5349, 0.5759], ["O", 0.6513, 0.8566, 0.9658], ["Ti", 0.9017, 0.5278, 0.8523], ["O", 0.6754, 0.8073, 0.904], ["O", 0.8147, 0.3559, 0.5639], ["Sr", 0.8833, 0.4897, 0.7113], ["O", 0.7035, 0.8396, 0.8316], ["Sr", 0.3872, 0.0076, 0.7969], ["Sr", 0.9236, 0.2282, 0.5905], ["Ti", 0.0004, 0.3457, 0.7531], ["O", 0.7007, 0.6684, 0.7548], ["O", 0.876, 0.6843, 0.7983], ["Ti", 0.9838, 0.7273, 0.5964], ["O", 0.6167, 0.0171, 0.6813], ["Sr", 0.4392, 0.9034, 0.6026], ["O", 0.9419, 0.0163, 0.5731], ["O", 0.9569, 0.2133, 0.9125], ["Ti", 0.6124, 0.9397, 0.8354], ["O", 0.0294, 0.79, 0.751], ["O", 0.2001, 0.0516, 0.8113], ["Sr", 0.0825, 0.3815, 0.8777], ["O", 0.0877, 0.521, 0.7383], ["O", 0.3395, 0.7248, 0.572], ["O", 0.5982, 0.3007, 0.6345], ["O", 0.6582, 0.0278, 0.5644], ["O", 0.7514, 0.397, 0.835], ["O", 0.0202, 0.3826, 0.7872], ["Sr", 0.2641, 0.0242, 0.9217], ["Sr", 0.8663, 0.2503, 0.8212], ["Sr", 0.1188, 0.6394, 0.6531], ["O", 0.5425, 0.7691, 0.6149], ["Sr", 0.5578, 0.1397, 0.7292], ["O", 0.4007, 0.1724, 0.7604], ["Sr", 0.9606, 0.9033, 0.8254], ["Sr", 0.4497, 0.6527, 0.6525], ["Ti", 0.1132, 0.3306, 0.6525], ["Sr", 0.8411, 0.7585, 0.6617], ["Sr", 0.7351, 0.2426, 0.6599]]}, "structure_after_r2scan": {"lattice_angstrom": [[9.567, 5.524, 0.0], [-9.567, 5.524, 0.0], [0.0, 0.0, 52.053]], "sites_fractional": [["Ga", 0.9821, 0.4814, 0.5376], ["Ga", 0.164, 0.8304, 0.5417], ["Ga", 0.9922, 0.0009, 0.5401], ["Ga", 0.1665, 0.3271, 0.5397], ["Ga", 0.3263, 0.6637, 0.5395], ["Ga", 0.3419, 0.1656, 0.5427], ["Ga", 0.5081, 0.5046, 0.5416], ["Ga", 0.6602, 0.8552, 0.5374], ["Ga", 0.5067, 0.9903, 0.5379], ["Ga", 0.6801, 0.3309, 0.5353], ["Ga", 0.8358, 0.6665, 0.5386], ["Ga", 0.82, 0.1724, 0.5365], ["N", 0.153, 0.6575, 0.5284], ["N", 0.3357, 0.994, 0.5291], ["N", 0.1707, 0.1611, 0.5281], ["N", 0.3356, 0.4974, 0.5282], ["N", 0.4871, 0.8221, 0.5237], ["N", 0.5084, 0.3358, 0.5284], ["N", 0.6714, 0.6809, 0.5291], ["N", 0.833, 0.0095, 0.5256], ["N", 0.6546, 0.1588, 0.5231], ["N", 0.8327, 0.5038, 0.5243], ["N", 0.0007, 0.8361, 0.5277], ["N", 0.0008, 0.3285, 0.5256], ["Ga", 0.165, 0.6661, 0.4901], ["Ga", 0.3337, 0.9993, 0.4906], ["Ga", 0.1676, 0.1657, 0.4904], ["Ga", 0.334, 0.5, 0.4903], ["Ga", 0.4983, 0.8319, 0.4877], ["Ga", 0.5, 0.3334, 0.4901], ["Ga", 0.6669, 0.6687, 0.4903], ["Ga", 0.8342, 0.0011, 0.4887], ["Ga", 0.665, 0.1652, 0.487], ["Ga", 0.834, 0.5013, 0.4877], ["Ga", 0.0008, 0.8343, 0.49], ["Ga", 0.0012, 0.3329, 0.4886], ["N", 0.0, 0.5, 0.4768], ["N", 0.1667, 0.8333, 0.4768], ["N", 0.0, 0.0, 0.4768], ["N", 0.1667, 0.3333, 0.4768], ["N", 0.3333, 0.6667, 0.4768], ["N", 0.3333, 0.1667, 0.4768], ["N", 0.5, 0.5, 0.4768], ["N", 0.6667, 0.8333, 0.4768], ["N", 0.5, 0.0, 0.4768], ["N", 0.6667, 0.3333, 0.4768], ["N", 0.8333, 0.6667, 0.4768], ["N", 0.8333, 0.1667, 0.4768], ["Ga", 0.0, 0.5, 0.4392], ["Ga", 0.1667, 0.8333, 0.4392], ["Ga", 0.0, 0.0, 0.4392], ["Ga", 0.1667, 0.3333, 0.4392], ["Ga", 0.3333, 0.6667, 0.4392], ["Ga", 0.3333, 0.1667, 0.4392], ["Ga", 0.5, 0.5, 0.4392], ["Ga", 0.6667, 0.8333, 0.4392], ["Ga", 0.5, 0.0, 0.4392], ["Ga", 0.6667, 0.3333, 0.4392], ["Ga", 0.8333, 0.6667, 0.4392], ["Ga", 0.8333, 0.1667, 0.4392], ["N", 0.1667, 0.6667, 0.4269], ["N", 0.3333, 1.0, 0.4269], ["N", 0.1667, 0.1667, 0.4269], ["N", 0.3333, 0.5, 0.4269], ["N", 0.5, 0.8333, 0.4269], ["N", 0.5, 0.3333, 0.4269], ["N", 0.6667, 0.6667, 0.4269], ["N", 0.8333, 1.0, 0.4269], ["N", 0.6667, 0.1667, 0.4269], ["N", 0.8333, 0.5, 0.4269], ["N", 0.0, 0.8333, 0.4269], ["N", 1.0, 0.3333, 0.4269], ["Ga", 0.1667, 0.6667, 0.3893], ["Ga", 0.3333, 1.0, 0.3893], ["Ga", 0.1667, 0.1667, 0.3893], ["Ga", 0.3333, 0.5, 0.3893], ["Ga", 0.5, 0.8333, 0.3893], ["Ga", 0.5, 0.3333, 0.3893], ["Ga", 0.6667, 0.6667, 0.3893], ["Ga", 0.8333, 1.0, 0.3893], ["Ga", 0.6667, 0.1667, 0.3893], ["Ga", 0.8333, 0.5, 0.3893], ["Ga", 0.0, 0.8333, 0.3893], ["Ga", 1.0, 0.3333, 0.3893], ["N", 0.0, 0.5, 0.377], ["N", 0.1667, 0.8333, 0.377], ["N", 0.0, 0.0, 0.377], ["N", 0.1667, 0.3333, 0.377], ["N", 0.3333, 0.6667, 0.377], ["N", 0.3333, 0.1667, 0.377], ["N", 0.5, 0.5, 0.377], ["N", 0.6667, 0.8333, 0.377], ["N", 0.5, 0.0, 0.377], ["N", 0.6667, 0.3333, 0.377], ["N", 0.8333, 0.6667, 0.377], ["N", 0.8333, 0.1667, 0.377], ["Ga", 0.0, 0.5, 0.3394], ["Ga", 0.1667, 0.8333, 0.3394], ["Ga", 0.0, 0.0, 0.3394], ["Ga", 0.1667, 0.3333, 0.3394], ["Ga", 0.3333, 0.6667, 0.3394], ["Ga", 0.3333, 0.1667, 0.3394], ["Ga", 0.5, 0.5, 0.3394], ["Ga", 0.6667, 0.8333, 0.3394], ["Ga", 0.5, 0.0, 0.3394], ["Ga", 0.6667, 0.3333, 0.3394], ["Ga", 0.8333, 0.6667, 0.3394], ["Ga", 0.8333, 0.1667, 0.3394], ["N", 0.1667, 0.6667, 0.3271], ["N", 0.3333, 1.0, 0.3271], ["N", 0.1667, 0.1667, 0.3271], ["N", 0.3333, 0.5, 0.3271], ["N", 0.5, 0.8333, 0.3271], ["N", 0.5, 0.3333, 0.3271], ["N", 0.6667, 0.6667, 0.3271], ["N", 0.8333, 1.0, 0.3271], ["N", 0.6667, 0.1667, 0.3271], ["N", 0.8333, 0.5, 0.3271], ["N", 0.0, 0.8333, 0.3271], ["N", 1.0, 0.3333, 0.3271], ["H", 0.3333, 1.0, 0.3075], ["H", 0.1667, 0.1667, 0.3075], ["H", 0.3333, 0.5, 0.3075], ["H", 0.5, 0.8333, 0.3075], ["H", 0.6667, 0.6667, 0.3075], ["H", 0.6667, 0.1667, 0.3075], ["H", 0.8333, 0.5, 0.3075], ["H", 0.0, 0.8333, 0.3075], ["H", 1.0, 0.3333, 0.3075], ["Ga", 0.0107, 0.4951, 0.9971], ["Ga", 0.1641, 0.8312, 0.9988], ["Ga", 0.0104, 0.0118, 0.9987], ["Ga", 0.165, 0.3343, 0.0066], ["Ga", 0.3377, 0.675, 0.9987], ["Ga", 0.3417, 0.1713, 0.9972], ["Ga", 0.4924, 0.4891, 0.9997], ["Ga", 0.6686, 0.8368, 0.9997], ["Ga", 0.501, 0.0027, 0.0099], ["Ga", 0.673, 0.342, 0.0002], ["Ga", 0.8316, 0.6721, 0.9993], ["Ga", 0.8281, 0.1613, 0.9974], ["N", 0.1678, 0.6676, 0.0116], ["N", 0.3299, 0.9995, 0.0118], ["N", 0.1802, 0.1739, 0.013], ["N", 0.3329, 0.5048, 0.0123], ["N", 0.5031, 0.8365, 0.0143], ["N", 0.5035, 0.3311, 0.0131], ["N", 0.66, 0.6623, 0.0116], ["N", 0.8381, 0.0022, 0.012], ["N", 0.6687, 0.1727, 0.0129], ["N", 0.8446, 0.5074, 0.0106], ["N", 0.0023, 0.839, 0.0117], ["N", 0.9935, 0.3254, 0.0131], ["Ga", 0.1663, 0.6664, 0.049], ["Ga", 0.3292, 0.9999, 0.0503], ["Ga", 0.1682, 0.1659, 0.0503], ["Ga", 0.3351, 0.5023, 0.0501], ["Ga", 0.5005, 0.8308, 0.0511], ["Ga", 0.5001, 0.3326, 0.0498], ["Ga", 0.6659, 0.666, 0.0492], ["Ga", 0.8344, 0.0007, 0.0491], ["Ga", 0.6705, 0.1708, 0.0506], ["Ga", 0.8363, 0.5023, 0.0487], ["Ga", 0.9999, 0.8342, 0.0491], ["Ga", 0.9972, 0.3324, 0.0503], ["N", 0.0, 0.5, 0.0622], ["N", 0.1667, 0.8333, 0.0622], ["N", 0.0, 0.0, 0.0622], ["N", 0.1667, 0.3333, 0.0622], ["N", 0.3333, 0.6667, 0.0622], ["N", 0.3333, 0.1667, 0.0622], ["N", 0.5, 0.5, 0.0622], ["N", 0.6667, 0.8333, 0.0622], ["N", 0.5, 0.0, 0.0622], ["N", 0.6667, 0.3333, 0.0622], ["N", 0.8333, 0.6667, 0.0622], ["N", 0.8333, 0.1667, 0.0622], ["Ga", 0.0, 0.5, 0.0998], ["Ga", 0.1667, 0.8333, 0.0998], ["Ga", 0.0, 0.0, 0.0998], ["Ga", 0.1667, 0.3333, 0.0998], ["Ga", 0.3333, 0.6667, 0.0998], ["Ga", 0.3333, 0.1667, 0.0998], ["Ga", 0.5, 0.5, 0.0998], ["Ga", 0.6667, 0.8333, 0.0998], ["Ga", 0.5, 0.0, 0.0998], ["Ga", 0.6667, 0.3333, 0.0998], ["Ga", 0.8333, 0.6667, 0.0998], ["Ga", 0.8333, 0.1667, 0.0998], ["N", 0.1667, 0.6667, 0.1121], ["N", 0.3333, 1.0, 0.1121], ["N", 0.1667, 0.1667, 0.1121], ["N", 0.3333, 0.5, 0.1121], ["N", 0.5, 0.8333, 0.1121], ["N", 0.5, 0.3333, 0.1121], ["N", 0.6667, 0.6667, 0.1121], ["N", 0.8333, 1.0, 0.1121], ["N", 0.6667, 0.1667, 0.1121], ["N", 0.8333, 0.5, 0.1121], ["N", 0.0, 0.8333, 0.1121], ["N", 1.0, 0.3333, 0.1121], ["Ga", 0.1667, 0.6667, 0.1497], ["Ga", 0.3333, 1.0, 0.1497], ["Ga", 0.1667, 0.1667, 0.1497], ["Ga", 0.3333, 0.5, 0.1497], ["Ga", 0.5, 0.8333, 0.1497], ["Ga", 0.5, 0.3333, 0.1497], ["Ga", 0.6667, 0.6667, 0.1497], ["Ga", 0.8333, 1.0, 0.1497], ["Ga", 0.6667, 0.1667, 0.1497], ["Ga", 0.8333, 0.5, 0.1497], ["Ga", 0.0, 0.8333, 0.1497], ["Ga", 1.0, 0.3333, 0.1497], ["N", 0.0, 0.5, 0.162], ["N", 0.1667, 0.8333, 0.162], ["N", 0.0, 0.0, 0.162], ["N", 0.1667, 0.3333, 0.162], ["N", 0.3333, 0.6667, 0.162], ["N", 0.3333, 0.1667, 0.162], ["N", 0.5, 0.5, 0.162], ["N", 0.6667, 0.8333, 0.162], ["N", 0.5, 0.0, 0.162], ["N", 0.6667, 0.3333, 0.162], ["N", 0.8333, 0.6667, 0.162], ["N", 0.8333, 0.1667, 0.162], ["Ga", 0.0, 0.5, 0.1996], ["Ga", 0.1667, 0.8333, 0.1996], ["Ga", 0.0, 0.0, 0.1996], ["Ga", 0.1667, 0.3333, 0.1996], ["Ga", 0.3333, 0.6667, 0.1996], ["Ga", 0.3333, 0.1667, 0.1996], ["Ga", 0.5, 0.5, 0.1996], ["Ga", 0.6667, 0.8333, 0.1996], ["Ga", 0.5, 0.0, 0.1996], ["Ga", 0.6667, 0.3333, 0.1996], ["Ga", 0.8333, 0.6667, 0.1996], ["Ga", 0.8333, 0.1667, 0.1996], ["N", 0.1667, 0.6667, 0.2119], ["N", 0.3333, 1.0, 0.2119], ["N", 0.1667, 0.1667, 0.2119], ["N", 0.3333, 0.5, 0.2119], ["N", 0.5, 0.8333, 0.2119], ["N", 0.5, 0.3333, 0.2119], ["N", 0.6667, 0.6667, 0.2119], ["N", 0.8333, 1.0, 0.2119], ["N", 0.6667, 0.1667, 0.2119], ["N", 0.8333, 0.5, 0.2119], ["N", 0.0, 0.8333, 0.2119], ["N", 1.0, 0.3333, 0.2119], ["H", 0.3333, 1.0, 0.2315], ["H", 0.1667, 0.1667, 0.2315], ["H", 0.3333, 0.5, 0.2315], ["H", 0.5, 0.8333, 0.2315], ["H", 0.6667, 0.6667, 0.2315], ["H", 0.6667, 0.1667, 0.2315], ["H", 0.8333, 0.5, 0.2315], ["H", 0.0, 0.8333, 0.2315], ["H", 1.0, 0.3333, 0.2315], ["O", 0.0082, 0.569, 0.6134], ["Ti", 0.4293, 0.8594, 0.6835], ["O", 0.9948, 0.6486, 0.6845], ["Sr", 0.3351, 0.5115, 0.5945], ["O", 0.2776, 0.2411, 0.9014], ["O", 0.6447, 0.0194, 0.806], ["Sr", 0.6224, 0.6837, 0.7157], ["Sr", 0.853, 0.3429, 0.9352], ["O", 0.2318, 0.4608, 0.6378], ["Sr", 0.1434, 0.0476, 0.6003], ["Sr", 0.7353, 0.7654, 0.5916], ["O", 0.3708, 0.7175, 0.9654], ["Sr", 0.8529, 0.9859, 0.9411], ["Sr", 0.0914, 0.8484, 0.7111], ["O", 0.4429, 0.4282, 0.9664], ["O", 0.6113, 0.8861, 0.738], ["O", 0.3443, 0.9095, 0.7079], ["Sr", 0.5316, 0.6446, 0.9429], ["Sr", 0.6322, 0.2355, 0.8765], ["Sr", 0.6477, 0.5392, 0.8309], ["O", 0.6646, 0.2932, 0.6987], ["O", 0.4241, 0.4294, 0.8079], ["Ti", 0.9834, 0.7649, 0.9457], ["Sr", 0.7871, 0.645, 0.8994], ["O", 0.0598, 0.5049, 0.8385], ["Sr", 0.6974, 0.8721, 0.7773], ["O", 0.8278, 0.7164, 0.965], ["O", 0.3919, 0.6838, 0.6942], ["O", 0.1461, 0.8335, 0.5776], ["Ti", 0.4107, 0.4127, 0.892], ["O", 0.9392, 0.9074, 0.7785], ["Sr", 0.3134, 0.5732, 0.8202], ["O", 0.2989, 0.7285, 0.7862], ["Sr", 0.4987, 0.4099, 0.7659], ["O", 0.4103, 0.5105, 0.7382], ["O", 0.8851, 0.6622, 0.857], ["O", 0.3546, 0.817, 0.651], ["O", 0.0707, 0.1975, 0.7394], ["O", 0.8238, 0.2275, 0.7415], ["O", 0.0065, 0.318, 0.6739], ["O", 0.9479, 0.7969, 0.6181], ["O", 0.6135, 0.5701, 0.6741], ["O", 0.782, 0.1488, 0.9639], ["O", 0.445, 0.8016, 0.8413], ["Sr", 0.8323, 0.038, 0.7112], ["Sr", 0.1763, 0.2996, 0.9413], ["Sr", 0.3504, 0.7027, 0.7416], ["O", 0.2527, 0.2723, 0.6725], ["Ti", 0.5297, 0.3239, 0.9451], ["O", 0.5183, 0.3764, 0.8683], ["Sr", 0.0566, 0.5769, 0.7855], ["O", 0.3474, 0.481, 0.8644], ["Sr", 0.2839, 0.2453, 0.8394], ["O", 0.3798, 0.1611, 0.9625], ["O", 0.881, 0.42, 0.8842], ["O", 0.8781, 0.8559, 0.7014], ["O", 0.0554, 0.0761, 0.9661], ["O", 0.9961, 0.878, 0.9193], ["O", 0.1535, 0.8287, 0.9628], ["O", 0.0362, 0.1575, 0.6284], ["Sr", 0.1771, 0.1089, 0.773], ["Sr", 0.605, 0.3469, 0.5935], ["O", 0.0548, 0.4572, 0.9652], ["O", 0.6992, 0.054, 0.8606], ["Sr", 0.5057, 0.3247, 0.6716], ["O", 0.3211, 0.517, 0.9139], ["O", 0.5558, 0.2077, 0.923], ["O", 0.0355, 0.1779, 0.8491], ["O", 0.5564, 0.4615, 0.919], ["Sr", 0.5278, 0.9732, 0.9493], ["Ti", 0.8818, 0.7258, 0.7697], ["Sr", 0.8776, 0.0202, 0.8813], ["O", 0.1443, 0.3175, 0.5742], ["Sr", 0.2283, 0.3964, 0.7097], ["O", 0.842, 0.625, 0.5735], ["O", 0.9513, 0.6114, 0.9294], ["O", 0.3692, 0.8699, 0.9141], ["Sr", 0.1978, 0.6486, 0.935], ["O", 0.6808, 0.3737, 0.9651], ["O", 0.3712, 0.1689, 0.5772], ["Sr", 0.4551, 0.7496, 0.8864], ["O", 0.5373, 0.5161, 0.5764], ["O", 0.6549, 0.8564, 0.966], ["Ti", 0.9099, 0.5086, 0.8533], ["O", 0.6824, 0.8008, 0.9045], ["O", 0.8155, 0.3188, 0.5617], ["Sr", 0.8885, 0.4678, 0.7159], ["O", 0.7235, 0.8283, 0.8299], ["Sr", 0.3894, 0.9736, 0.7979], ["Sr", 0.9279, 0.1976, 0.5923], ["Ti", 0.9995, 0.3002, 0.7535], ["O", 0.7014, 0.6491, 0.7599], ["O", 0.886, 0.6498, 0.8002], ["Ti", 0.9927, 0.6975, 0.5962], ["O", 0.6171, 0.9871, 0.6828], ["Sr", 0.4482, 0.874, 0.6036], ["O", 0.9433, 0.9931, 0.5741], ["O", 0.9659, 0.2083, 0.9134], ["Ti", 0.626, 0.9213, 0.8351], ["O", 0.9985, 0.6984, 0.7489], ["O", 0.2157, 0.0319, 0.815], ["Sr", 0.1001, 0.3759, 0.879], ["O", 0.0926, 0.4752, 0.7391], ["O", 0.3373, 0.6976, 0.5733], ["O", 0.6062, 0.2728, 0.6351], ["O", 0.6339, 0.976, 0.564], ["O", 0.7579, 0.3771, 0.8366], ["O", 0.0246, 0.3331, 0.7878], ["Sr", 0.2693, 0.0232, 0.922], ["Sr", 0.8786, 0.2332, 0.8239], ["Sr", 0.1217, 0.5973, 0.6537], ["O", 0.5525, 0.7456, 0.6156], ["Sr", 0.561, 0.1026, 0.7304], ["O", 0.4062, 0.1397, 0.7624], ["Sr", 0.9761, 0.8704, 0.826], ["Sr", 0.4633, 0.6318, 0.6537], ["Ti", 0.1263, 0.2896, 0.6529], ["Sr", 0.8496, 0.7206, 0.6631], ["Sr", 0.7389, 0.2152, 0.6626]]}, "definitions": "The barrier for holes is the channel's valence edge less the insulator's, and that for electrons is the insulator's conduction edge less the channel's. By our own rule, the glass's valence edge passes over one filled level for every 20 anions, which in oxides usually puts it 0.2 to 0.7 eV under the highest, and with nitrogen can put it further. Its conduction edge passes over up to as many empty levels that are spread over fewer than ten atoms.", "run_times": ["r²SCAN and HSE06 on the channel's crystal (4 atoms): 11 s on 16 vCPUs (Intel Xeon).", "melt, quench and vibrations of the glass with PET-MAD, 6 runs (99 atoms): 885 to 2,100 s each on 4 vCPUs (AMD EPYC, Intel Xeon).", "r²SCAN relaxation of the glass in the DFT code, 6 runs (99 atoms): 234 to 1,157 s each on 16 vCPUs (AMD EPYC, Intel Xeon).", "levels of the glass in the DFT code, once with HSE06 and twice with dielectric-dependent PBE0, 6 runs (99 atoms): 271 to 431 s each on 16 vCPUs (AMD EPYC).", "melt and quench of the insulator on the channel with PET-MAD, 10 runs (287 atoms): 974 to 1,603 s each on 16 vCPUs (AMD EPYC, Intel Xeon).", "r²SCAN relaxation of the stack in the DFT code, 10 runs (377 atoms): 623 to 3,344 s each on 16 vCPUs (AMD EPYC, Intel Xeon)."]}